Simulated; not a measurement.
{"formula": "K2SeS5", "space_group": "P1", "property": "refractive index and optical absorption", "method": {"name": "r²SCAN+rVV10 by independent particles, moved to HSE06's gap, without excitons, local fields, phonons or spin–orbit coupling", "program": "dft", "known_error": "In our tests on 54 crystals with direct gaps over 1.2 eV, it missed the refractive index measured below the gap by 3% on average, while Abbe numbers were about a quarter too high, and absorption near the edge was often only half the measured."}, "notes": ["Local fields, which are strong in a molecule or a molecular ion, would lower the index most along its bonds, and can halve the birefringence.", "The onsets share the error of HSE06's gap. In our tests on 150 semiconductors to which it gave 1 to 4 eV, HSE06 missed the measured gap by 0.3 eV on average, and was up to about 1 eV too narrow in ionic ones.", "Coordinates of k are in the reciprocal axes of the conventional cell.", "The remaining notes are on the crystal's structure and ground state.", "The gap in r²SCAN+rVV10 is typically 20 to 30% too narrow, by our tests."], "structure": {"cell": {"a": 6.483, "b": 6.524, "c": 6.843, "alpha": 64.25, "beta": 69.31, "gamma": 87.05}, "sites": [["K", "1a", 0, 0, 0], ["K", "1a", 0.4369, 0.4611, 0.0614], ["Se", "1a", 0.7345, 0.0424, 0.6151], ["S", "1a", 0.2574, 0.9662, 0.5039], ["S", "1a", 0.513, 0.0153, 0.9455], ["S", "1a", 0.5498, 0.8472, 0.4995], ["S", "1a", 0.7318, 0.4205, 0.3788], ["S", "1a", 0.9349, 0.4856, 0.05]], "relaxed_in": "r²SCAN+rVV10", "starting_structure": "a calculated one from the Alexandria database"}, "values": {"refractive_index_at_long_wavelengths": 2.2, "electronic_permittivity": 4.85, "refractive_index_at_589_nm": 2.55, "refractive_index_at_589_nm_by_polarisation": {"at 42° from b": 2.26, "at 27° from c": 2.55, "at 63° from b": 2.8}, "birefringence_at_long_wavelengths": 0.3, "birefringence_at_589_nm": 0.544, "abbe_number": null, "onset_of_direct_absorption_at_1_per_μm_eV": 2.33, "onset_above_band_gap_eV": 0.18, "onset_of_direct_absorption_at_10_per_μm_eV": 2.45, "direct_absorption_at_589_nm_per_μm": 0, "efficiency_of_an_ideal_solar_cell_0.5_μm_thick_by_direct_absorption_percent": 14.4}, "ground_state": {"method": "r²SCAN+rVV10", "program": "dft", "energy_above_hull_meV_per_atom": 103, "magnetic_order": "none"}, "notes_on_the_results": {"notes": ["Every transition is moved up by 0.70 eV, which makes the least direct gap 2.33 eV, as in HSE06. The band gap in HSE06 is 2.15 eV, and without phonons nothing is absorbed between the two.", "The transition across r²SCAN+rVV10's least direct gap, at a point near k = (0.13, 0.27, 0.38), is weak: its Kane energy 2|p|²/m is 0.33 eV, as a mean over polarisations. No transition at that point up to 3.0 eV higher has a mean Kane energy of 1 eV.", "The polarisations' onsets lie close together: their spread, from where one reaches 1 per μm to where all do, is 0.06 eV.", "Up to 9 eV, the mean ε₂, smoothed by 0.1 eV, has peaks of 4.0 at 2.7 eV, 5.6 at 3.7 eV and 3.5 at 6.4 eV.", "The mean index rises by 0.4282 from 656 to 486 nm, for an Abbe number of 3.6, which doesn't count, since the crystal absorbs at or near those wavelengths.", "Sunlight (AM1.5G) offers 11.5 mA/cm² above the band gap of 2.15 eV, of which a film 500 nm thick on a mirror, with no reflection at its front, absorbs 8.5 by direct transitions. With only the radiative loss of a perfect absorber with that gap, a film's efficiency would be 14.4%."]}, "run_times": {"this_property": ["HSE06 single point with band energies (8 atoms, 64 k-points, bands at 2 k-points): 34 s on 16 vCPUs (Intel Xeon).", "r²SCAN+rVV10 single point with independent-particle optics (8 atoms, 80 k-points, 75 bands, k·p interpolation between the k-points): 46 s on 4 vCPUs (Intel Xeon).", "r²SCAN+rVV10 single point with independent-particle optics (8 atoms, 80 k-points, 1 k-point for the optics, 16 empty bands): 44 s on 4 vCPUs (Intel Xeon).", "Together these used 15 vCPU-minutes."]}}